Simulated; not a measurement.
{"formula": "NaVCl3", "space_group": "C2/c", "property": "relaxed structure and formation energy", "method": {"name": "r²SCAN+U (U = 1 eV on V)", "program": "dft", "known_error": "On oxides and halides with a U in our tests, it missed measured formation enthalpies by 0.03 eV per atom and volumes by 1% on average. Its competing phases and elements may have used any of our builds. Put on one zero, their energies agreed within 0.13 meV per atom in nine of ten, but about one magnetic run in fifty ended in another state."}, "notes": ["A learned potential took the relaxation's first steps, and DFT finished it. No distortion of lower symmetry was looked for, except any that an order of spins or orbitals brings, so the crystal may be unstable against one.", "The hull is built from a list of measured and predicted phases of these elements, in the same method. Most of those were relaxed by a learned potential and then loosely by DFT, which in a few left the potential's cell as it was.", "The energies of the metals with a U, and of O₂, F₂ and Cl₂, each have a shift that is fitted to measured formation enthalpies.", "A label such as Na1 counts that element's sites, in the structure's order.", "The formation energy is relative to bcc Na, V's fitted energy and Cl₂'s fitted energy.", "In our tests on five chlorides and bromides, the gap in r²SCAN with a U was up to 1.5 eV too narrow.", "r²SCAN+U can choose the wrong magnetic order, or give one to a crystal that really has none."], "structure": {"cell": {"a": 13.153, "b": 11.011, "c": 6.483, "beta": 99.91}, "sites": [["Na", "4e", 0, 0.1088, 0.25], ["Na", "4e", 0, 0.7113, 0.25], ["V", "8f", 0.2452, 0.0816, 0.9998], ["Cl", "8f", 0.1287, 0.0729, 0.64], ["Cl", "8f", 0.1398, 0.2537, 0.1055], ["Cl", "8f", 0.1516, 0.4249, 0.6428]], "relaxed_in": "r²SCAN+U (U = 1 eV on V)", "before_relaxation": {"source": "a calculated one from the Alexandria database", "space_group": "C2/c", "cell": {"a": 13.164, "b": 11.14, "c": 6.547, "beta": 99.75}, "sites": [["Na", "4e", 0, 0.1086, 0.25], ["Na", "4e", 0, 0.7066, 0.25], ["V", "8f", 0.2444, 0.0818, 0.997], ["Cl", "8f", 0.1309, 0.0709, 0.6399], ["Cl", "8f", 0.1418, 0.2534, 0.1009], ["Cl", "8f", 0.1549, 0.429, 0.651]]}}, "values": {"formation_energy_eV_per_atom": -1.769, "energy_above_hull_meV_per_atom": 37, "band_gap_eV": 3.28, "gap_is_direct": false, "least_direct_gap_eV": 3.31, "density_g_per_cm3": 2.59, "volume_Å3_per_atom": 23.12, "magnetic_order": "antiferromagnetic", "kind_of_order_is_decided_in_this_method": true, "net_moment_μB_per_formula_unit": 0.0, "dimensions_of_bonding": 3, "is_polar": false, "nearest_neighbours_Å": {"V–Cl": 2.47, "Na–Cl": 2.68}, "neighbours": {"Na1": "6 Cl (2 at 2.72, 2 at 2.79 and 2 at 2.82 Å) [NaCl₆ octahedron, angles 80 to 108°]", "Na2": "6 Cl (2 at 2.68, 2 at 2.72 and 2 at 3.07 Å) [NaCl₆ octahedron, uneven bonds, angles 77 to 112°]", "V": "6 Cl at 2.47 to 2.56 Å [VCl₆ octahedron, angles 85 to 95°]", "Cl1": "2 V at 2.56 Å and 3 Na (1 at 2.79, 1 at 2.82 and 1 at 3.07 Å)", "Cl2": "2 V at 2.51 and 2.53 Å and 2 Na at 2.72 Å", "Cl3": "2 V at 2.47 and 2.48 Å and 1 Na at 2.68 Å"}, "shortest_distances_of_other_pairs_Å": {"V–V": 3.71, "Na–V": 3.75, "Na–Na": 3.8}, "lowest_mixture_of_other_formulas": [{"formula": "VCl2", "space_group": "P-3m1", "share_of_atoms": 0.5, "formation_energy_eV_per_atom": -1.615, "structure_is_from": "the Materials Project"}, {"formula": "Na6VCl8", "space_group": "Fm-3m", "share_of_atoms": 0.5, "formation_energy_eV_per_atom": -1.996, "structure_is_by_analogy": true}], "energy_above_that_mixture_meV_per_atom": 37}, "notes_on_the_results": {"notes": ["Through its 6 Cl, Na1 shares edges with 5 Na and 4 V, and corners with 4 V. Through its 6 Cl, Na2 shares edges with 3 Na and 4 V, and corners with 4 V. Through its 6 Cl, V shares edges with 4 Na and 3 V, and corners with 4 Na.", "Another structure of this formula, one built by analogy in space group R-3, lies 19 meV per atom below the crystal. That structure has a formation energy of −1.788 eV per atom and 22.7 Å³ per atom, and is listed with 10 atoms in its primitive cell. On its own mesh of k-points, that structure's gap is 3.2 eV in r²SCAN+U (a full calculation may find another magnetic order, and a gap that differs by about 1 eV).", "Occupations of the d shells' natural orbitals, out of 1 for each spin, with U = 1 eV on V: V, majority 0.99 × 3, 0.16, 0.14 and minority 0.13, 0.12, 0.03 × 3.", "The band gap is indirect, from the zone-boundary point k = (1, 0, 0) to a point near k = (0.22, 0, 0.28). The least direct gap lies at the zone-boundary point k = (0.5, 0.5, −0.5). Here k is in the reciprocal axes of the conventional cell."]}, "run_times": {"relaxation_and_ground_state": ["The learned potential PET-OMat, first guess at the structure, which DFT may not use (20 atoms): 13 s on 4 vCPUs (AMD EPYC).", "r²SCAN+U single point, 8 runs (20 atoms): from 12 s (12 k-points, light settings) to 33 s (24 k-points, spin-polarised) on 4 vCPUs (Intel Xeon), summing to 3.0 min.", "r²SCAN+U single point, 8 runs (spin-polarised): from 8 s (40 atoms, 6 k-points, light settings) to 69 s (20 atoms, 90 k-points) on 16 vCPUs (Intel Xeon), summing to 3.1 min.", "r²SCAN+U relaxation, 2 runs (20 atoms, 24 k-points, spin-polarised, 5 steps): 20 to 24 s each on 16 vCPUs (Intel Xeon).", "r²SCAN+U single point with band energies, 3 runs (20 atoms, 90 k-points, spin-polarised): from 50 s (bands at 15 k-points) to 99 s (bands at 77 k-points) on 16 vCPUs (Intel Xeon), summing to 3.5 min.", "Together these used 2.2 vCPU-hours."]}}